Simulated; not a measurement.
{"formula": "SmPd2Al3", "space_group": "P6/mmm", "property": "relaxed structure and ground state", "method": {"name": "MS2", "program": "VASP 6.6.1", "in_general": "The crystal is relaxed with density functional theory in VASP, a plane-wave PAW code, using MS2, a meta-GGA functional, with spin. DFT starts from a learned potential's guess (PET-MAD or PET-OMat) where that lies near the starting structure, and from the starting structure too where the guess goes far. A few collinear magnetic orders are tried wherever a moment survives, and the relaxation keeps the starting symmetry unless such an order lowers it. All this is at 0 K, for perfectly ordered crystals, without zero-point energy, spin–orbit coupling, a Hubbard U or long-range dispersion forces. VASP gives the energies, forces and stresses, and our own optimiser moves the atoms and the cell, with the stress corrected for the finite cutoff. In our tests, runs on one structure settled in states up to 0.17 eV per atom apart, and volumes were up to 8% too small.", "caveats": ["Holding 4f in the core can leave false steps in formation energy against La and Lu, which keep it in the valence. We haven't measured them in MS2. A frozen 4f shell overstates the lanthanides' contraction. In our r²SCAN tests against measured cells, insulators' volumes were typically 2% too large with Pr or Nd and 1 to 2% too small with Dy to Tm, against 0.5% too large with Y, La or Lu.", "Our PAW files hold the 4f electrons of Sm in the core, as those of a trivalent ion, so its 4f moments and levels are left out unless a method treats that shell by name."]}, "notes": ["Sm is calculated as trivalent, with its 4f electrons held in the core, so their moment and levels are left out.", "Holding 4f in the core can leave false steps in formation energy against La and Lu, which keep it in the valence. We haven't measured them in MS2. A frozen 4f shell overstates the lanthanides' contraction. In our r²SCAN tests against measured cells, insulators' volumes were typically 2% too large with Pr or Nd and 1 to 2% too small with Dy to Tm, against 0.5% too large with Y, La or Lu."], "structure": {"cell": {"a": 5.381, "c": 4.206}, "sites": [["Sm", "1a", 0, 0, 0], ["Pd", "2c", "1/3", "2/3", 0], ["Al", "3g", 0.5, 0, 0.5]], "relaxed_in": "MS2", "starting_structure": "a measured one from the Crystallography Open Database", "before_relaxation": {"space_group": "P6/mmm", "cell": {"a": 5.413, "c": 4.2}, "sites": [["Sm", "1a", 0, 0, 0], ["Pd", "2c", "1/3", "2/3", 0], ["Al", "3g", 0.5, 0, 0.5]]}}, "values": {"volume_Å3_per_atom": 17.58, "density_g_per_cm3": 6.99, "formation_energy_eV_per_atom": -0.853, "band_gap_eV": 0.0, "magnetic_order_without_4f_moments": "none"}, "measured": ["Measured at an unlisted temperature: a = 5.413 Å and c = 4.200 Å (Physik (Berlin) 186, 661, 1993; COD 1522065). The relaxed volume is 1.0% smaller."], "notes_on_the_results": {"notes": ["Relaxed SmPd₂Al₃: space group P6/mmm, 6 atoms in the primitive cell, 17.58 Å³ per atom, 6.99 g/cm³", "Neighbours: Sm has 6 Pd at 3.11 Å and 12 Al at 3.41 Å. Pd has 6 Al at 2.61 Å, 3 Sm at 3.11 Å and 3 Pd at 3.11 Å. Al has 4 Pd at 2.61 Å, 4 Al at 2.69 Å and 4 Sm at 3.41 Å [icosahedron].", "Formation energy: −0.853 eV per atom, from rhombohedral Sm (space group R-3m), fcc Pd (space group Fm-3m, ferromagnetic in MS2, unlike the real metal) and fcc Al (space group Fm-3m).", "Magnetism: no moments. No lower state came from starting with parallel spins. Sm's 4f moment is left out, since its 4f electrons are held in the core.", "Band gap (MS2): none, so it is a metal. The density of states at the Fermi level, averaged over about 0.1 eV, is 0.42 per eV per atom."]}, "run_times": {"this_calculation": ["The learned potential PET-OMat, first guess at the structure, which DFT may not use (6 atoms): 8 s on 4 vCPUs (AMD EPYC).", "VASP, MS2 single point, 4 runs (6 atoms): from 35 s (288 k-points, light settings) to 2.2 min (640 k-points) on 4 vCPUs, summing to 5.1 min.", "The learned potential PET-OMat, finite-difference Hessian to precondition DFT's relaxation, 2 runs (6 atoms): 8 to 10 s each on 4 vCPUs (AMD EPYC).", "VASP, MS2 relaxation (6 atoms, 252 k-points, 3 steps): 4.1 min on 4 vCPUs (AMD EPYC).", "VASP, MS2 relaxation (6 atoms, 640 k-points, 3 steps): 3.1 min on 16 vCPUs (AMD EPYC).", "VASP, MS2 single point with band energies (6 atoms, 640 k-points, bands at 116 k-points): 6.5 min on 4 vCPUs (AMD EPYC).", "Together these used 1.9 vCPU-hours."]}}